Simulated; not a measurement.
{"formula": "AgTaO3", "space_group": "R-3c", "property": "point defect", "of": {"defect": "N on O's site"}, "method": {"name": "r²SCAN supercell at one k-point, searched from several starting structures in PBEsol, corrected for its size, and set against HSE06's band edges", "program": "VASP 6.6.1, with our DFT code for the band edges and the permittivity, and pydefect 0.10.1 for the correction", "known_error": "Twenty-four acceptors' levels were 0.26 eV from measured ones on average, and mostly too deep; formation energies were 0.5 eV off for Schottky and Frenkel pairs, nearly all in halides, and a like calculation of neutral oxygen vacancies was 0.8 eV off."}, "notes": ["The remaining notes are on the crystal's structure and ground state.", "r²SCAN puts Cu's and Ag's filled d levels too high, so such a compound's gap is typically 0.8 to 1.5 eV too narrow, and can close."], "caution": "Some of these results are doubtful; see the notes after them.", "values": {"host_band_gap_eV": 3.37, "stable_charges": [-1], "further_charges_may_be_stable": true, "transition_levels": [], "formation_energy_with_fermi_level_at_valence_band_top_eV": {"-1": 6.66}, "formation_energy_with_fermi_level_in_mid_gap_eV": 4.97, "growth_for_these_energies": {"chemical_potentials_from_elements_at_0_K_eV": {"N": -1.03, "O": -0.38}, "in_equilibrium_with": ["N₂ gas at 1000 K and 1 bar", "solid Ag₂Ta₄O₁₁ from the Materials Project", "solid Ag₃O from the Materials Project"]}}, "structure": {"cell": {"a": 5.522, "c": 13.763}, "sites": [["Ag", "6a", 0, 0, 0.25], ["Ta", "6b", 0, 0, 0], ["O", "18e", 0.442, 0, 0.25]], "relaxed_in": "r²SCAN", "starting_structure": "a calculated one from the Materials Project"}, "ground_state": {"method": "r²SCAN", "program": "our DFT code", "energy_above_hull_meV_per_atom": 0, "magnetic_order": "none"}, "notes_on_the_results": {"notes": ["Charges from +3 to −1 were calculated, in a supercell of 60 atoms whose images lie 9.6 Å apart. There, at one mean-value k-point, away from Γ, VASP relaxed 16 defect structures with PBEsol, and then, with r²SCAN, the best at each charge that the defect held. A relaxation stops, often at its first step in the second functional, once it is predicted to gain under 4 meV more in the first or 8 meV in the second, and that gain is counted. One that runs out of steps may have up to 50 meV left. The size correction (after Kumagai and Oba) uses a static permittivity taken as over 200. In our DFT code's perturbation theory with r²SCAN a polar vibration is too near zero in frequency to fix the permittivity, and that vibration is taken as real and very soft.", "Aligned by the mean electrostatic potential, HSE06's valence-band top lies 0.84 eV below r²SCAN's, and its conduction-band bottom 0.28 eV above r²SCAN's, whose gap is 2.25 eV with the supercell's settings. These values leave out spin–orbit coupling, which narrows the ground state's gap by 0.06 eV. Unless it is said below, a deep level stays put while those edges move, so its depth changes by that edge's shift.", "At a charge of −1, it has 2 Ta at 1.94 Å and 1 Ag at 2.28 Å, where O had 2 Ta at 1.99 Å and 1 Ag at 2.44 Å. At a charge of +1, with two unpaired electrons and 40% of the atoms' spin on one N, it has 2 Ta at 2.14 Å and 3 Ag at 2.22 to 2.48 Å, where O had 2 Ta at 1.99 Å. At a charge of +3, it has 1 O at 1.34 Å and 1 Ta at 2.12 Å, where O had 2 Ta at 1.99 Å (of which 1 Ta is now 3.37 Å away), and lies 1.4 Å off the site.", "By these energies the crystal can't form from O₂ at 1000 K and 1 bar (−1.10 eV for O), so the growth that needs the least of that gas is taken, whether or not it is the best.", "The following capture's numbers are only for information, and aren't settled, since the energy of one of its two charges isn't. At a charge of 0 the defect can capture an electron from the conduction-band bottom, which frees 1.94 eV. The atoms then move, by 4.6 amu^½ Å in mass-weighted distance, and give 0.88 eV to phonons, so the emission peaks at 1.06 eV. Of that relaxation, 0.35 eV is the correction for the cell's size, mostly for the ions' polarisation beyond it. The motion and its forces are only those within the cell. By the forces that set off that motion, the phonons' mean energy is 45 meV, and so the Huang–Rhys factor is 20. That makes the band 0.47 eV wide at half its height in the cold, and 0.56 eV at 300 K. The two states' parabolas cross 0.32 eV up, which is the classical barrier to capture without light. Any error in HSE06's gap passes into these energies. This capture is at the level (0/−1), 1.43 eV above the valence-band top and 1.94 eV below the conduction-band bottom. That isn't among the levels above, since the state at a charge of 0 misses being stable by 0.00 eV where it comes nearest. In that state, with one unpaired electron and 36% of the atoms' spin on one N, it has 2 Ta at 2.04 Å and 3 Ag at 2.30 to 2.47 Å, where O had 2 Ta at 1.99 Å and 1 Ag at 2.44 Å.", "At a charge of +1, but for the move of the valence-band top to HSE06's, holes are bound hardly more deeply than in the perfect crystal, if at all, and may lie on the host. So that charge isn't counted. Whether a charge more positive than −1 is stable isn't known, since that turns on an energy that this method can't give.", "These numbers aren't settled, and are only for information. With the Fermi level at the valence-band top, the formation energy came out at 1.29 eV at a charge of +3, 2.82 eV at +2, 3.79 eV at +1 and 5.23 eV at 0. Counted from the valence-band top, the runs put the level (+3/+1) at 1.25 eV and the level (+1/−1) at 1.43 eV.", "No charge more positive than +3 was calculated, though it may reach one, so a level may be missing, and the formation energy too high. Each charge's spin was chosen at a k-point that splits degenerate levels, and in PBEsol unless another came close there, so a higher one may be the true one. Only the nearest neighbours are listed, so longer bonds may be left out. In such a compound of Ta, HSE06's gap may be too wide as well as too narrow, and the levels' depths err with it. The edges' error also passes into the formation energies of charged states, and of those with a shallow or localised carrier."]}, "run_times": {"this_property": ["Our DFT code, HSE06 single point with band energies (10 atoms, 4×4×4 k-mesh, bands at 2 k-points): 22 s on 16 vCPUs (AMD EPYC).", "Our DFT code, r²SCAN single point with band energies (10 atoms, 196 k-points, bands at 4 k-points): 9 s on 4 vCPUs (AMD EPYC).", "Our DFT code, r²SCAN DFPT Γ-point phonons, permittivity and Born charges with their ground state (10 atoms, 5×5×5 k-mesh, further k-points of its own for the field's response): 20 s on 16 vCPUs (AMD EPYC).", "Our DFT code, r²SCAN DFPT Γ-point phonons with their ground state (10 atoms, 8×8×8 k-mesh): 35 s on 16 vCPUs (AMD EPYC).", "pydefect, finite-size charge corrections, 27 runs: 2 to 3 s each on 4 vCPUs, summing to 60 s.", "Its runs, timed or not, include those on the perfect crystal, and any on an element, but not those behind its hull of competing phases."]}}